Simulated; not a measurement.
{"formula": "Rb2LiTiCl6", "space_group": "C2/m", "property": "effective masses", "method": {"name": "r²SCAN+U+rVV10 without spin–orbit coupling or phonons, as the bare bands' conductivity masses, averaged over each edge's carriers at 300 K", "program": "The DFT code and BoltzTraP2 26.3.1"}, "notes": ["A carrier's mass is the harmonic mean over directions.", "The distance to the next band is the least at one k-point, among the states within 0.1 eV of the edge.", "The moments are held in their order, which a real crystal may have lost at 300 K. Another order, even of nearly the same energy, can halve or double a heavy mass.", "Values are capped at 50 mₑ. A heavier mass is only rough, and the interpolation's noise can make it far too light.", "These masses can depend strongly on the U, and with the same U two codes differed by a quarter in one of our tests. Real carriers in such a crystal may hop as small polarons, which are left out.", "The remaining notes are on the crystal's structure and ground state.", "In our tests on five chlorides and bromides, the gap in r²SCAN with a U was up to 1.5 eV too narrow.", "r²SCAN+U+rVV10 can choose the wrong magnetic order, or give one to a crystal that really has none.", "A U can give moments to a compound with one d electron that really has none, as it does the metal SrVO₃, and VO₂, whose ions really pair.", "With a U, an order of the d orbitals can distort a crystal far more than it really does."], "caution": "Some of these results are doubtful; see the notes after them.", "structure": {"cell": {"a": 12.109, "b": 6.962, "c": 5.945, "beta": 90.57}, "sites": [["Rb", "4i", 0.3318, 0, 0.7489], ["Li", "2a", 0, 0, 0], ["Ti", "2c", 0, 0, 0.5], ["Cl", "4i", 0.1629, 0, 0.2601], ["Cl", "8j", 0.0809, 0.2453, 0.7387]], "relaxed_in": "r²SCAN+U+rVV10 (U = 1.4 eV on Ti)", "starting_structure": "a calculated one, made by putting other elements into a structure from the Materials Project or the Crystallography Open Database and relaxing it with the learned potential PET-OMat"}, "values": {"electron_mass_mₑ": 9.0, "electron_masses_by_direction_mₑ": {"along b": 3.3, "at 30° from the normal to the ab plane": "over 50", "at 4° from [10−1]": "over 50"}, "electron_density_of_states_mass_mₑ": 7.6, "effective_density_of_conduction_states_at_300_K_per_cm3": 5.3e+20, "distance_to_the_next_conduction_band_of_its_spin_eV": 0.03, "hole_mass_mₑ": 46, "hole_masses_by_direction_mₑ": {"along b": 34, "at 9° from c": 38, "at 9° from the normal to the bc plane": "over 50"}, "hole_density_of_states_mass_mₑ": 15, "effective_density_of_valence_states_at_300_K_per_cm3": 1.5e+21, "distance_to_the_next_valence_band_of_its_spin_eV": 1.55}, "ground_state": {"method": "r²SCAN+U+rVV10", "program": "dft", "energy_above_hull_meV_per_atom": 0, "magnetic_order": "antiferromagnetic", "kind_of_order_is_decided_in_this_method": false}, "notes_on_the_results": {"notes": ["Electrons: 3.28 mₑ along b, 58 at 30° from the normal to the ab plane and 78 at 4° from [10−1], with a harmonic mean of 8.97. Their density-of-states mass, with all bands and valleys, is 7.63 mₑ. At the edge's own wavevector, the next band of its spin lies 0.14 eV higher. Among the states within 0.1 eV of the edge, that vertical distance falls to about 0.03 eV.", "Holes: 34.4 mₑ along b, 37.8 at 9° from c and 100 at 9° from the normal to the bc plane, with a harmonic mean of 46.1. Their density-of-states mass, with all bands and valleys, is 15.5 mₑ. At the edge's own wavevector, the next band of its spin lies 1.89 eV lower. Among the states within 0.1 eV of the edge, that vertical distance falls to about 1.55 eV.", "The magnetic cell is twice as large as the crystal's primitive cell. That folds the bands, so the next band can be the same one, brought from another wavevector.", "The remaining notes are on the crystal's structure and ground state.", "The crystal's relaxation began in space group P-3m1 with 10 atoms in the primitive cell, and didn't keep that symmetry.", "The magnetic order is undecided, since the lowest states are too close to rank with confidence.", "The gap depends on the order: in r²SCAN+U+rVV10 and on the same k-points, another state, with a net moment of 1.0 μB per formula unit, has a gap that is 0.21 eV narrower."], "on_the_method": {"known_error": "We have no test on magnets or on bands as narrow as its electrons' and holes', whose masses depend strongly on the functional and the U, and whose real carriers often hop as small polarons."}}, "run_times": {"this_property": ["r²SCAN+U+rVV10 single point with band energies, 4 runs (20 atoms, 96 k-points, spin-polarised): from 40 s (bands at 35 k-points) to 2.4 min (bands at 320 k-points) on 16 vCPUs (Intel Xeon), summing to 6.1 min.", "BoltzTraP2, band interpolation and Boltzmann transport (20 atoms, 6 bands, 99 irreducible k-points): 3 s on 4 vCPUs (AMD EPYC).", "Together these used 98 vCPU-minutes."]}}